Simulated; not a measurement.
{"formula": "CsK2SrCl5", "space_group": "Immm", "property": "band gap", "method": {"name": "HSE06, without phonons or spin–orbit coupling, but for the values that name the coupling", "program": "dft"}, "notes": ["Coordinates of k are in the reciprocal axes of the conventional cell."], "values": {"band_gap_eV": 5.9, "gap_type": "indirect", "valence_top_at": "zone-boundary point k = (0, 0, 1)", "conduction_bottom_at": "Γ", "least_direct_gap_eV": 5.94, "least_direct_gap_at": "Γ", "band_gap_with_spin_orbit_eV": 5.9}, "structure": {"cell": {"a": 5.435, "b": 7.639, "c": 15.17}, "sites": [["Cs", "2a", 0, 0, 0], ["K", "4j", 0.5, 0, 0.2931], ["Sr", "2c", 0.5, 0.5, 0], ["Cl", "2d", 0.5, 0, 0.5], ["Cl", "8l", 0, 0.2504, 0.3622]], "relaxed_in": "r²SCAN+rVV10", "starting_structure": "a calculated one from the Alexandria database"}, "ground_state": {"method": "r²SCAN+rVV10", "program": "dft", "energy_above_hull_meV_per_atom": 74, "band_gap_eV": 5.14, "magnetic_order": "none"}, "notes_on_the_results": {"notes": ["Spin–orbit coupling doesn't change the gap in r²SCAN on this structure, and so is taken not to change HSE06's."], "on_the_method": {"known_error": "In our tests on ten ionic halides to which it gave 4 to 6 eV, HSE06 was 1.1 to 2.6 eV narrower than the measured band gap."}}, "run_times": {"this_property": ["HSE06 single point with band energies (9 atoms, 16 k-points, bands at 3 k-points): 15 s on 16 vCPUs (Intel Xeon).", "r²SCAN single point, 2 runs (9 atoms): 5 s (36 k-points) and 17 s (135 k-points) on 4 vCPUs.", "r²SCAN single point with band energies, 2 runs (9 atoms, 36 k-points): 14 s (bands at 17 k-points) and 22 s (bands at 48 k-points) on 4 vCPUs (Intel Xeon).", "r²SCAN+SOC single point with band energies (9 atoms, 36 k-points, with a search for the band edges over many further k-points): 14 s on 16 vCPUs (Intel Xeon).", "Together these used 12 vCPU-minutes.", "Of these, the runs added for a study of the band edges with spin–orbit coupling (methods run: r²SCAN, r²SCAN+SOC) used 7.6 vCPU-minutes.", "A calculation may also rest on runs that weren't added for it."]}}